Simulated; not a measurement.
{"material": "amorphous SiO₂/largely crystalline HfO₂ with an oxide layer of 75% Al and 25% Te", "family": "dipole layers between amorphous silica and largely crystalline hafnia", "design": {"dopant": "Al", "codopant": "Te", "share": 25}, "added_cations_1e14_per_cm2": {"Al": 5.44, "Te": 1.81}, "method": "Learned potentials made this structure. NEP89 quenched the two films, and PET-MAD relaxed them, and then, with every mass set to 25 u, melted the middle of the stack at 5000 K, held it at 3200 K for 4.5 ps, cooled it to 1400 K in 9 ps and then to 100 K, and relaxed it. r²SCAN at 500 eV (PAW, Γ point, dipole correction) then relaxed it for up to 12 steps, towards 0.12 eV/Å. Atoms tagged 0 stayed where the potentials put them, and those tagged 2 moved as one body. The undoped stacks' and crystalline oxides' values were calculated beforehand in the DFT code, with the same PAW files. A threshold shift is the vacuum step of a blank, which is the same stack with a layer of HfO₂, less this stack's.", "check_against_measurements": "This method missed its check: for six elements, differences between mean shifts were 0.32 V off, where 0.25 was allowed and predicting no change gives 0.44. That supports a large change's direction, and not its size. The other quantities are unchecked. Measured with Al alone, in other stacks: +40 mV for each 10¹⁴/cm² (Suarez-Segovia et al., IEEE Electron Device Letters), and +0.12 V for 0.56 nm of its oxide (Zheng et al., IEEE Transactions on Electron Devices, 2022). No measured shift was compared for Te.", "limits": "There is no silicon channel, gate metal or fixed charge, and the layer was put at the interface by hand. The potentials have no explicit long-range electrostatics. PET-MAD's energies favour large dipoles more than r²SCAN's do, so it probably exaggerates differences between layers. The slab's free faces can set its gap. The melt's height is fixed by an assumed volume for each oxide, which the added thickness mostly repeats.", "note": "This is one small glass. Its step scatters from glass to glass by 0.6 to 1.2 V, depending on the layer, so only the mean of many is a prediction. A state's shares are as the DFT code divides it among the atoms, and another division would give other shares.", "zero_of_the_shifts": "The blank only adds HfO₂ to HfO₂, which should shift nothing, yet its vacuum step lies 0.26 ± 0.05 V from that of the stack with no layer, for an unknown cause. So the zero of these shifts is unsure by about that much, and those from the blank were mostly more negative than the measured ones. This layer's mean shift is negative from the blank and positive from the stack with no layer, so the calculation doesn't show which way it moves a threshold.", "threshold_shift_of_all_cells_V": {"mean": -0.056, "standard_error": 0.079, "cells": 127, "mean_from_the_stack_with_no_layer": 0.21}, "r2SCAN": {"vacuum_step_hafnia_less_silica_eV": -2.597, "slab_gap_eV": 0.831, "highest_filled_state_shares": {"O": 0.9, "Si": 0.06, "Hf": 0.0, "Al": 0.0, "Te": 0.04}, "lowest_empty_state_shares": {"O": 0.47, "Si": 0.02, "Hf": 0.0, "Al": 0.02, "Te": 0.49}, "threshold_shift_V": 0.773, "largest_force_left_eV_per_angstrom": 0.099, "dopants": {"Al": {"effective_coordination_number": 4.05, "oxygen_bond_angstrom": 1.783, "share_of_its_oxygens_on_Si": 0.35, "share_of_its_oxygens_on_Hf": 0.5}, "Te": {"effective_coordination_number": 3.06, "oxygen_bond_angstrom": 1.907, "share_of_its_oxygens_on_Si": 0.33, "share_of_its_oxygens_on_Hf": 0.0}}, "Si_O_Si_bridges": 41, "oxygens_on_one_Si": 14, "O_O_bonds": 0}, "structure_from_the_learned_potentials": {"cell_angstrom": [10.5, 10.5, 29.0], "elements": "O Si O O O O O O Si Si O O O Si O O O Si O O Si O O O Si Si O Si Si Si Si O O O O O O Si Si O Si O Si O O O O O Si Si O O O Si O O O Si O O Si O Si O O Si Si O O O O O Hf O O O Hf O O O O O O O O O Hf O Hf O O O O O O O Hf O O O O O Hf O Hf O O O Hf O Hf Hf Hf O O O Hf O Hf Hf O O O Hf Hf O Hf O Hf O O Hf O O O Hf O Hf Hf Hf O Hf O O Al O O O Te O O Al Al Al Al O Al O O O O Te O O O", "tags": "110000110001111101010001101100011000100010010101110001001001010101101000212111222211222212122122111221111212222212121111211221222122111112122111111111111111111111111", "positions_angstrom": [[9.968, 2.582, 15.592], [0.744, 1.142, 9.38], [7.84, 9.416, 5.793], [8.157, 5.403, 7.582], [1.144, 0.239, 6.04], [3.814, 4.537, 5.78], [6.399, 8.52, 10.373], [6.498, 0.757, 9.939], [5.002, 1.686, 6.315], [2.759, 5.348, 6.743], [5.724, 2.92, 5.569], [3.866, 0.66, 11.677], [4.204, 9.7, 9.663], [5.53, 9.018, 16.486], [6.998, 6.686, 12.214], [4.654, 7.634, 12.139], [7.448, 3.324, 9.091], [10.117, 5.583, 11.278], [1.737, 1.59, 8.162], [0.725, 6.311, 18.406], [8.158, 5.497, 5.955], [0.932, 2.723, 5.842], [3.029, 6.828, 6.161], [9.319, 5.092, 9.938], [0.817, 3.067, 14.741], [9.995, 9.21, 8.845], [9.69, 8.698, 10.305], [1.185, 2.989, 11.714], [6.322, 9.556, 6.359], [4.019, 7.942, 6.777], [8.679, 4.283, 8.633], [5.361, 5.984, 10.145], [0.573, 6.956, 11.305], [1.177, 5.092, 6.642], [6.14, 9.698, 7.977], [0.122, 8.522, 5.797], [0.742, 2.467, 13.209], [4.744, 5.787, 8.639], [5.435, 4.437, 6.024], [9.903, 0.354, 8.895], [5.906, 7.196, 11.168], [5.652, 0.36, 5.699], [0.051, 3.935, 6.42], [5.169, 2.533, 12.736], [9.838, 3.474, 7.814], [4.986, 2.814, 10.19], [8.956, 8.503, 7.833], [1.734, 0.205, 10.227], [3.091, 10.1, 10.755], [6.182, 2.232, 9.253], [4.578, 7.365, 8.214], [5.369, 8.294, 5.945], [9.338, 4.465, 5.466], [7.796, 5.798, 13.33], [8.583, 6.984, 5.555], [2.973, 9.179, 6.686], [0.385, 2.291, 10.484], [1.333, 9.26, 6.644], [5.412, 1.902, 7.86], [0.832, 4.552, 11.588], [9.041, 8.372, 6.211], [9.596, 10.266, 15.437], [1.845, 1.586, 6.542], [9.255, 5.695, 12.615], [5.596, 4.886, 7.586], [4.23, 2.248, 11.529], [5.845, 9.798, 9.535], [3.397, 1.702, 6.132], [0.57, 7.57, 15.324], [3.217, 5.222, 8.326], [0.969, 8.95, 8.2], [6.674, 5.241, 5.325], [6.412, 7.76, 23.248], [2.467, 0.691, 18.635], [10.368, 6.021, 23.622], [0.901, 4.67, 14.709], [7.976, 10.089, 18.322], [9.074, 2.912, 19.802], [2.31, 9.517, 23.669], [5.114, 9.508, 23.618], [2.628, 4.262, 21.845], [10.409, 4.273, 21.658], [4.751, 1.772, 17.525], [6.206, 4.937, 16.749], [2.31, 6.011, 23.663], [7.884, 0.763, 21.858], [6.41, 0.76, 23.245], [7.556, 9.513, 23.675], [9.755, 2.854, 17.888], [10.415, 0.764, 21.662], [8.659, 4.694, 17.69], [10.36, 2.524, 23.612], [2.634, 0.762, 21.854], [3.401, 7.672, 18.149], [5.165, 7.754, 21.66], [7.887, 7.767, 21.864], [5.21, 7.718, 19.411], [4.536, 9.755, 17.585], [8.793, 7.852, 17.8], [5.158, 4.259, 21.652], [2.304, 2.516, 23.664], [4.005, 2.454, 20.035], [4.891, 0.677, 19.374], [1.271, 8.976, 19.187], [2.763, 2.348, 17.391], [10.417, 7.778, 21.669], [6.257, 5.865, 19.555], [7.881, 4.268, 21.852], [3.748, 6.011, 22.135], [7.551, 2.513, 23.664], [8.999, 6.017, 22.148], [1.16, 4.265, 23.242], [7.91, 4.576, 19.574], [5.163, 0.756, 21.657], [1.165, 3.256, 18.148], [5.113, 6.004, 23.614], [10.096, 7.637, 19.328], [5.933, 7.522, 17.142], [2.557, 5.933, 18.113], [7.638, 6.431, 16.73], [5.109, 2.512, 23.611], [5.129, 6.034, 14.411], [4.803, 8.786, 15.051], [1.166, 7.767, 23.252], [1.161, 0.766, 23.246], [3.993, 9.434, 20.022], [3.75, 9.512, 22.14], [7.556, 6.01, 23.673], [8.994, 2.517, 22.138], [3.678, 5.926, 19.939], [10.366, 9.525, 23.633], [3.745, 2.513, 22.134], [6.79, 0.825, 19.228], [7.131, 2.001, 14.938], [9.362, 9.564, 19.967], [6.297, 2.798, 16.83], [2.963, 5.84, 16.069], [6.406, 4.261, 23.24], [0.65, 0.263, 19.71], [9.003, 9.517, 22.152], [2.635, 7.765, 21.857], [4.829, 4.257, 19.571], [2.052, 2.368, 15.561], [9.026, 6.127, 20.101], [1.651, 6.204, 14.9], [2.784, 2.983, 11.555], [10.059, 0.818, 18.239], [4.974, 3.392, 15.315], [0.793, 9.439, 15.049], [8.092, 1.74, 17.164], [7.243, 4.329, 13.505], [4.486, 7.501, 13.905], [2.774, 9.365, 18.119], [4.673, 5.096, 15.749], [6.141, 3.11, 13.951], [1.82, 9.715, 16.563], [8.659, 1.323, 15.51], [3.706, 4.185, 17.853], [7.992, 6.503, 14.822], [2.607, 6.968, 13.533], [6.442, 3.358, 18.859], [2.46, 6.974, 11.553], [6.932, 9.842, 16.561], [2.449, 8.848, 11.626], [6.739, 8.837, 19.337]]}, "structure_after_r2SCAN": {"cell_angstrom": [10.5, 10.5, 29.0], "elements": "O Si O O O O O O Si Si O O O Si O O O Si O O Si O O O Si Si O Si Si Si Si O O O O O O Si Si O Si O Si O O O O O Si Si O O O Si O O O Si O O Si O Si O O Si Si O O O O O Hf O O O Hf O O O O O O O O O Hf O Hf O O O O O O O Hf O O O O O Hf O Hf O O O Hf O Hf Hf Hf O O O Hf O Hf Hf O O O Hf Hf O Hf O Hf O O Hf O O O Hf O Hf Hf Hf O Hf O O Al O O O Te O O Al Al Al Al O Al O O O O Te O O O", "tags": "110000110001111101010001101100011000100010010101110001001001010101101000212111222211222212122122111221111212222212121111211221222122111112122111111111111111111111111", "positions_angstrom": [[10.02, 2.454, 15.452], [0.74, 1.132, 9.361], [7.84, 9.416, 5.793], [8.157, 5.403, 7.582], [1.144, 0.239, 6.04], [3.814, 4.537, 5.78], [6.448, 8.531, 10.338], [6.513, 0.778, 9.939], [5.002, 1.686, 6.315], [2.759, 5.348, 6.743], [5.724, 2.92, 5.569], [3.86, 0.719, 11.689], [4.231, 9.729, 9.693], [5.548, 8.875, 16.293], [7.055, 6.647, 12.123], [4.705, 7.59, 12.039], [7.448, 3.324, 9.091], [10.18, 5.661, 11.179], [1.737, 1.59, 8.162], [0.721, 6.179, 18.155], [8.158, 5.497, 5.955], [0.932, 2.723, 5.842], [3.029, 6.828, 6.161], [9.312, 5.105, 9.921], [0.841, 2.986, 14.587], [9.995, 9.21, 8.845], [9.715, 8.68, 10.284], [1.192, 3.024, 11.612], [6.322, 9.556, 6.359], [4.019, 7.942, 6.777], [8.679, 4.283, 8.633], [5.422, 5.96, 10.107], [0.684, 6.984, 11.095], [1.177, 5.092, 6.642], [6.14, 9.698, 7.977], [0.122, 8.522, 5.797], [0.733, 2.413, 13.068], [4.744, 5.787, 8.639], [5.435, 4.437, 6.024], [9.903, 0.354, 8.895], [5.972, 7.187, 11.089], [5.652, 0.36, 5.699], [0.051, 3.935, 6.42], [5.253, 2.623, 12.587], [9.838, 3.474, 7.814], [4.949, 2.833, 10.104], [8.956, 8.503, 7.833], [1.742, 0.229, 10.24], [3.106, 10.139, 10.768], [6.185, 2.239, 9.234], [4.578, 7.365, 8.214], [5.369, 8.294, 5.945], [9.338, 4.465, 5.466], [7.899, 5.796, 13.211], [8.583, 6.984, 5.555], [2.973, 9.179, 6.686], [0.388, 2.336, 10.399], [1.333, 9.26, 6.644], [5.412, 1.902, 7.86], [0.838, 4.582, 11.541], [9.041, 8.372, 6.211], [9.658, 10.141, 15.231], [1.845, 1.586, 6.542], [9.38, 5.857, 12.552], [5.596, 4.886, 7.586], [4.229, 2.296, 11.464], [5.869, 9.816, 9.531], [3.397, 1.702, 6.132], [0.611, 7.476, 15.125], [3.217, 5.222, 8.326], [0.969, 8.95, 8.2], [6.674, 5.241, 5.325], [6.416, 7.605, 23.012], [2.503, 0.531, 18.418], [10.373, 5.867, 23.385], [0.882, 4.585, 14.608], [8.006, 9.959, 18.103], [9.088, 2.75, 19.592], [2.314, 9.363, 23.432], [5.119, 9.354, 23.382], [2.633, 4.108, 21.608], [10.414, 4.119, 21.422], [4.782, 1.615, 17.299], [6.242, 4.798, 16.594], [2.315, 5.857, 23.426], [7.889, 0.609, 21.621], [6.415, 0.606, 23.008], [7.561, 9.359, 23.438], [9.81, 2.702, 17.671], [10.42, 0.61, 21.425], [8.7, 4.526, 17.482], [10.365, 2.37, 23.376], [2.639, 0.608, 21.617], [3.384, 7.523, 17.924], [5.17, 7.6, 21.423], [7.892, 7.613, 21.627], [5.224, 7.582, 19.161], [4.558, 9.596, 17.406], [8.795, 7.744, 17.612], [5.162, 4.105, 21.416], [2.309, 2.362, 23.427], [4.013, 2.311, 19.801], [4.909, 0.516, 19.148], [1.281, 8.827, 18.947], [2.804, 2.202, 17.183], [10.422, 7.624, 21.432], [6.272, 5.72, 19.337], [7.886, 4.114, 21.615], [3.753, 5.857, 21.899], [7.556, 2.359, 23.427], [9.004, 5.863, 21.911], [1.165, 4.111, 23.005], [7.938, 4.408, 19.344], [5.168, 0.601, 21.42], [1.213, 3.105, 17.971], [5.118, 5.85, 23.377], [10.108, 7.494, 19.105], [5.926, 7.382, 16.972], [2.552, 5.783, 17.884], [7.647, 6.302, 16.574], [5.114, 2.358, 23.374], [5.185, 5.896, 14.25], [4.808, 8.649, 14.886], [1.171, 7.613, 23.015], [1.166, 0.612, 23.01], [3.995, 9.278, 19.81], [3.755, 9.358, 21.904], [7.561, 5.856, 23.436], [8.999, 2.363, 21.902], [3.669, 5.765, 19.71], [10.371, 9.371, 23.396], [3.75, 2.359, 21.897], [6.806, 0.693, 18.995], [7.232, 1.907, 14.726], [9.385, 9.428, 19.745], [6.351, 2.63, 16.635], [2.998, 5.704, 15.862], [6.411, 4.107, 23.004], [0.699, 0.112, 19.492], [9.008, 9.363, 21.916], [2.64, 7.61, 21.62], [4.845, 4.117, 19.33], [2.104, 2.292, 15.364], [9.036, 5.981, 19.869], [1.679, 6.105, 14.693], [2.796, 3.046, 11.515], [10.141, 0.684, 18.022], [5.078, 3.263, 15.138], [0.837, 9.322, 14.79], [8.149, 1.549, 16.96], [7.453, 4.282, 13.391], [4.486, 7.35, 13.767], [2.773, 9.215, 17.862], [4.716, 4.955, 15.574], [6.292, 3.09, 13.782], [1.85, 9.594, 16.315], [8.728, 1.181, 15.295], [3.733, 4.041, 17.619], [8.014, 6.498, 14.707], [2.67, 6.857, 13.374], [6.463, 3.206, 18.655], [2.545, 7.014, 11.359], [6.948, 9.691, 16.367], [2.516, 8.87, 11.651], [6.736, 8.718, 19.13]]}, "run_times": ["melt and quench of 2 cells with the learned potential PET-MAD, 64 runs (165 atoms): 1,908 to 4,987 s each on 4 vCPUs (AMD EPYC, Intel Xeon).", "r²SCAN relaxation, 128 runs (165 atoms): 108 to 736 s each on 16 vCPUs (AMD EPYC, Intel Xeon).", "HSE06 single point, 4 runs (165 atoms): 373 to 729 s each on 16 vCPUs (AMD EPYC, Intel Xeon)."]}